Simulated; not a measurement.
{"formula": "KSb2F7", "space_group": "P2_1/c", "property": "relaxed structure and formation energy", "method": {"name": "r²SCAN+rVV10", "program": "dft", "known_error": "On layered crystals in our tests, it missed measured formation enthalpies by 0.08 eV per atom and volumes by 1.9% on average; but in 131 F-rich crystals, r²SCAN+rVV10, mostly without a U, made every volume smaller than the measured one, by 6% on average. Its competing phases and elements may have used any of our builds. Put on one zero, their energies agreed within 0.13 meV per atom in nine of ten, but about one magnetic run in fifty ended in another state."}, "notes": ["A learned potential took the relaxation's first steps, and DFT finished it. No distortion of lower symmetry was looked for, except any that an order of spins or orbitals brings, so the crystal may be unstable against one.", "The values with spin–orbit coupling rest on a further run, with no atom moved. All the others leave it out.", "The hull is built from a list of measured and predicted phases of these elements, in the same method. Most of those were relaxed by a learned potential and then loosely by DFT, which in a few left the potential's cell as it was.", "A label such as Sb1 counts that element's sites, in the structure's order.", "The formation energy is relative to bcc K, rhombohedral Sb and F₂ molecules.", "The gap of a halide in r²SCAN+rVV10 is typically 25 to 35% too narrow, by our tests."], "values": {"formation_energy_eV_per_atom": -2.684, "energy_above_hull_meV_per_atom": 0, "cohesive_energy_eV_per_atom": 3.96, "band_gap_eV": 4.64, "gap_is_direct": false, "least_direct_gap_eV": 4.66, "density_g_per_cm3": 4.34, "volume_Å3_per_atom": 15.89, "magnetic_order": "none", "formation_energy_with_spin_orbit_eV_per_atom": -2.675, "band_gap_with_spin_orbit_eV": 4.61, "least_direct_gap_with_spin_orbit_eV": 4.63, "dimensions_of_bonding": 2, "is_polar": false, "nearest_neighbours_Å": {"Sb–F": 1.93, "K–F": 2.59}, "neighbours": {"K": "10 F at 2.59 to 3.23 Å [1 more F at 3.87 Å]", "Sb1": "5 F (3 at 1.95 to 1.98 and 2 at 2.40 to 2.51 Å) [SbF₃ trigonal pyramid; 2 more F at 2.90 to 2.92 Å]", "Sb2": "4 F at 1.93 to 2.08 Å [SbF₄, all to one side, with angles of 80 to 154°]", "F1": "1 Sb at 1.98 Å and 3 K (2 at 2.68 and 1 at 2.97 Å)", "F2 and F4": "1 Sb at 1.93 to 1.95 Å and 2 K at 2.59 to 2.70 Å", "F3": "1 Sb at 1.95 Å and 2 K at 2.85 and 3.23 Å", "F5 and F7": "2 Sb (1 at 2.07 to 2.08 and 1 at 2.40 to 2.51 Å) (131 to 147° apart)", "F6": "1 Sb at 1.96 Å and 1 K at 3.10 Å"}, "shortest_distances_of_other_pairs_Å": {"K–Sb": 3.82}, "lowest_mixture_of_other_formulas": [{"formula": "KSb4F13", "space_group": "I-4", "share_of_atoms": 0.6, "formation_energy_eV_per_atom": -2.62, "structure_is_from": "the Materials Project"}, {"formula": "KSbF4", "space_group": "Pmmn", "share_of_atoms": 0.4, "formation_energy_eV_per_atom": -2.771, "structure_is_from": "the Materials Project"}], "energy_above_that_mixture_meV_per_atom": -3}, "measured": ["Measured at an unlisted temperature: a = 10.517 Å, b = 7.596 Å, c = 8.599 Å and β = 100.85° (Ryan and Mastin, Inorganic Chemistry 10, 1757, 1971; COD 4343786). The relaxed volume is 5.8% smaller. In the measured cell, the relaxed fractional coordinates put every atom within 0.11 Å of its measured place.", "Measured: volume 16.87 Å³/atom (diffraction)."], "structure": {"cell": {"a": 10.189, "b": 7.578, "c": 8.396, "beta": 101.26}, "sites": [["K", "4e", 0.0724, 0.1623, 0.3299], ["Sb", "4e", 0.253, 0.6828, 0.485], ["Sb", "4e", 0.4047, 0.1736, 0.657], ["F", "4e", 0.0928, 0.6629, 0.9573], ["F", "4e", 0.1251, 0.5087, 0.3756], ["F", "4e", 0.1997, 0.6139, 0.6867], ["F", "4e", 0.2146, 0.2091, 0.6333], ["F", "4e", 0.3446, 0.5834, 0.1887], ["F", "4e", 0.3778, 0.0986, 0.429], ["F", "4e", 0.385, 0.0796, 0.0453]], "relaxed_in": "r²SCAN+rVV10", "before_relaxation": {"source": "a measured one from the Crystallography Open Database", "space_group": "P2_1/c", "cell": {"a": 10.517, "b": 7.596, "c": 8.599, "beta": 100.85}, "sites": [["K", "4e", 0.0731, 0.1641, 0.331], ["Sb", "4e", 0.2457, 0.6816, 0.4873], ["Sb", "4e", 0.398, 0.1733, 0.6533], ["F", "4e", 0.0951, 0.6608, 0.9612], ["F", "4e", 0.1218, 0.5135, 0.3805], ["F", "4e", 0.1941, 0.6174, 0.6832], ["F", "4e", 0.2157, 0.2028, 0.6361], ["F", "4e", 0.3488, 0.5834, 0.1863], ["F", "4e", 0.3728, 0.0992, 0.4345], ["F", "4e", 0.3757, 0.0797, 0.0468]]}}, "notes_on_the_results": {"notes": ["Its volume ends 6% smaller than in the measured structure from which it began. The calculation leaves out thermal and zero-point expansion.", "Through its 5 F, Sb1 shares corners with 2 Sb (Sb–F–Sb 131 to 147°). Through its 4 F, Sb2 shares corners with 2 Sb (Sb–F–Sb 131 to 147°). That count leaves out K.", "The strongest bonds, judged by their lengths, form layers, and the shortest contact between those is F–F at 2.87 Å.", "Another structure of this formula, one built by analogy with a form of RbSb₂F₇, in space group P2_1/c too, is level with the crystal, and its volume is about 2% larger.", "The relaxed crystal is itself among the listed phases, one from the Materials Project, and the Materials Project or the COD lists a sample in its space group.", "No moments survive from a start with parallel spins.", "The band gap is indirect, from the zone-boundary point k = (0.5, 0, 0) to Γ. The least direct gap lies at Γ. Here k is in the reciprocal axes of the conventional cell."]}, "run_times": {"relaxation_and_ground_state": ["The learned potential PET-MAD, first guess at the structure, which DFT may not use (40 atoms): 14 s on 4 vCPUs (Intel Xeon).", "r²SCAN+rVV10 single point (40 atoms, 18 k-points, spin-polarised): 12 s on 16 vCPUs (AMD EPYC).", "r²SCAN+rVV10 single point (40 atoms, 12 k-points): 17 s on 4 vCPUs (AMD EPYC).", "r²SCAN+rVV10 relaxation, 2 runs (40 atoms): 20 s (60 k-points, 2 steps) and 31 s (18 k-points, 11 steps) on 16 vCPUs (AMD EPYC).", "r²SCAN+rVV10 single point with band energies, 2 runs (40 atoms, 18 k-points): 21 s (bands at 33 k-points) and 27 s (bands at 68 k-points) on 16 vCPUs (AMD EPYC).", "r²SCAN+rVV10+SOC single point with band energies (40 atoms, 12 k-points, bands at 14 k-points): 37 s on 16 vCPUs (AMD EPYC).", "Together these used 42 vCPU-minutes."]}}